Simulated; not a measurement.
{"formula": "KFe(SO4)2·H2O", "space_group": "P2_1/m", "property": "magnetic ground state among collinear orders", "method": {"name": "r²SCAN+U (U = 2.5 eV on Fe)", "program": "dft", "known_error": "On oxides and halides with a U in our tests, it told rightly whether a magnet has a net moment or is an antiferromagnet in 158 of 184, missed measured ordered moments by 0.3 μB on average, and gave an order to 10 of 11 that really have none. Its competing phases and elements may have used one too. Put on one zero, their energies agreed within 0.13 meV per atom in nine of ten, but about one magnetic run in fifty ended in another state."}, "notes": ["The moments are spins alone, and a site's is that within a sphere whose radius is about 0.4 of its atom's shortest bond.", "A label such as O2 counts that element's sites, in the structure's order.", "In our tests on oxides, the gap in r²SCAN with a U missed measured ones by 0.5 eV on average, and was about as often too wide as too narrow."], "caution": "Some of these results are doubtful; see the notes after them.", "structure": {"cell": {"a": 7.928, "b": 5.149, "c": 9.082, "beta": 102.76}, "sites": [["K", "2e", 0.0758, 0.25, 0.2151], ["Fe", "2e", 0.5892, 0.25, 0.2255], ["H", "4f", 0.3279, 0.596, 0.5001], ["S", "2e", 0.163, 0.25, 0.6553], ["S", "2e", 0.6567, 0.25, 0.8819], ["O", "2e", 0.2402, 0.25, 0.5226], ["O", "2e", 0.5604, 0.25, 0.0042], ["O", "2e", 0.6096, 0.25, 0.4542], ["O", "2e", 0.8426, 0.25, 0.9362], ["O", "2e", 0.9757, 0.25, 0.6216], ["O", "4f", 0.226, 0.0164, 0.7519], ["O", "4f", 0.3973, 0.5158, 0.2142]], "relaxed_in": "r²SCAN+U (U = 2.5 eV on Fe)", "starting_structure": "a measured one from the Crystallography Open Database"}, "values": {"magnetic_order": "antiferromagnetic", "kind_of_order_is_decided_in_this_method": true, "net_moment_μB_per_formula_unit": 0.0, "site_moments_μB": {"Fe": [4.04, -4.04], "O2": [0.07, -0.07], "O3": [0.03, -0.03], "O6": [0.07, -0.07], "O7": [0.05, -0.05]}, "list_of_orders": [{"order": "the ground state's order (spins opposed in half of the Fe–Fe pairs at 4.78 Å, half at 6.05 Å and half at 7.72 Å)", "energy_meV_per_magnetic_atom": -9.0}, {"order": "spins opposed in all of the Fe–Fe pairs at 4.78 Å, all at 6.05 Å and all at 7.72 Å", "energy_meV_per_magnetic_atom": -2.3}, {"order": "spins opposed in all of the Fe–Fe pairs at 4.78 Å, all at 6.05 Å and none at 7.72 Å", "energy_meV_per_magnetic_atom": -2.3}, {"order": "spins opposed in all of the Fe–Fe pairs at 4.78 Å, none at 6.05 Å and all at 7.72 Å", "energy_meV_per_magnetic_atom": -2.3}, {"order": "parallel spins", "energy_meV_per_magnetic_atom": 0}]}, "ground_state": {"method": "r²SCAN+U", "program": "dft", "energy_above_hull_meV_per_atom": 0}, "notes_on_the_results": {"notes": ["By their coarse meshes of k-points, the list's energies can be several meV off.", "Spins are opposed in half of the Fe–Fe pairs at 4.78 Å and in all at 5.15 Å. The spins form (010) layers 2.6 Å apart, two up and two down.", "This is the lowest state found from ten collinear starts. The list's distances and energies, per Fe, are from rougher runs with fewer k-points, on the structure relaxed from parallel spins. With the full k-points, and relaxed only where that promised a gain, this state lies 9.0 meV per Fe below parallel spins. Relaxing this order promised next to no gain, so its structure is the one to which the parallel start relaxed. The list leaves out further states, from −2.3 up."]}}